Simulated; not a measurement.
{"formula": "CsHgBr3", "space_group": "P3_121", "property": "phonon spectrum", "method": {"name": "harmonic phonons by finite displacements in r²SCAN+rVV10", "program": "Our DFT code for the forces and phonopy 4.13 for the interpolation, with our own scripts for the force constants and sums", "known_error": "In our tests of r²SCAN, 11 of 136 crystals with a measured structure had an imaginary mode, and in 7 crystals whose lowest mode was at 20i to 73i cm⁻¹, VASP's lay within 9 cm⁻¹ of it."}, "notes": ["The force constants are from frozen waves at 4 distinct wavevectors, on a superlattice that is at least 15 Å across.", "The LO–TO splitting is from Born charges and ε∞ found by perturbation theory in our DFT code with r²SCAN.", "The optical frequencies at Γ are without the shift of the longitudinal modes.", "The zone's boundary is listed only where a wave doubles the cell.", "The dispersion's lines are in the reciprocal axes of the conventional cell, and run from Γ up to the wave that doubles the primitive cell. A point with * is interpolated, which is least sure for the lowest branches, and can make a real mode imaginary. At ζ = 0 the longitudinal modes have their shift for that direction.", "A negative frequency is an imaginary one.", "The values leave out spin–orbit coupling.", "The remaining notes are on the crystal's structure and ground state.", "The gap of a halide in r²SCAN+rVV10 is typically 25 to 35% too narrow, by our tests."], "caution": "Some of these results are doubtful; see the notes after them.", "structure": {"cell": {"a": 8, "c": 9.722}, "sites": [["Cs", "3a", 0.3018, 0, "1/3"], ["Hg", "3b", 0.3299, 0, "5/6"], ["Br", "3a", 0.7902, 0, "1/3"], ["Br", "6c", 0.2429, 0.7341, 0.0092]], "relaxed_in": "r²SCAN+rVV10", "starting_structure": "a calculated one from the Materials Cloud three-dimensional crystals database, as copied in the data set Massive Atomic Diversity"}, "values": {"has_imaginary_modes": true, "most_imaginary_frequency_cm-1": -9, "most_imaginary_at": "M", "highest_frequency_cm-1": 219, "optical_frequencies_at_gamma_cm-1": [23, 23, 24, 27, 27, 28, 30, 30, 32, 37, 37, 37, 40, 42, 42, 46, 48, 48, 56, 61, 61, 62, 62, 65, 67, 70, 70, 72, 72, 72, 72, 76, 76, 125, 125, 136, 141, 178, 178, 209, 214, 214], "highest_longitudinal_frequency_at_gamma_cm-1": 219, "frequencies_at_zone_boundary_cm-1": {"M": [-9, 17, 19, 21, 25, 27, 28, 29, 31, 34, 36, 38, 39, 40, 41, 44, 46, 47, 49, 50, 53, 54, 57, 58, 61, 62, 63, 66, 67, 72, 72, 72, 74, 75, 78, 79, 124, 129, 136, 167, 167, 177, 211, 213, 214], "A": [7, 7, 12, 15, 25, 27, 27, 28, 33, 33, 34, 34, 37, 37, 38, 40, 40, 41, 48, 48, 49, 54, 54, 56, 57, 67, 67, 69, 69, 69, 73, 73, 75, 78, 82, 82, 126, 126, 127, 161, 161, 185, 212, 216, 216], "L": [13, 16, 20, 21, 25, 26, 28, 31, 31, 34, 34, 35, 37, 40, 43, 46, 47, 48, 50, 51, 52, 56, 56, 58, 59, 59, 62, 66, 69, 69, 71, 74, 75, 76, 76, 77, 124, 131, 134, 166, 171, 174, 211, 214, 214]}, "dispersion_cm-1": {"(ζ, 0, 0)": {"ζ = 0": [0, 0, 0, 23, 23, 25, 27, 28, 28, 31, 31, 32, 37, 37, 39, 40, 42, 42, 46, 48, 56, 57, 61, 61, 62, 65, 67, 68, 70, 70, 72, 72, 72, 74, 76, 83, 125, 134, 136, 141, 178, 179, 209, 214, 219], "ζ = 1/4*": [-5, 12, 19, 20, 25, 26, 27, 29, 29, 32, 34, 36, 37, 39, 39, 42, 44, 45, 47, 49, 53, 55, 58, 60, 61, 64, 65, 68, 69, 71, 72, 72, 74, 74, 76, 82, 125, 128, 136, 153, 175, 178, 210, 213, 217], "ζ = 1/2": [-9, 17, 19, 21, 25, 27, 28, 29, 31, 34, 36, 38, 39, 40, 41, 44, 46, 47, 49, 50, 53, 54, 57, 58, 61, 62, 63, 66, 67, 72, 72, 72, 74, 75, 78, 79, 124, 129, 136, 167, 167, 177, 211, 213, 214]}, "(ζ, ζ, 0)": {"ζ = 0": [0, 0, 0, 23, 23, 25, 27, 28, 28, 31, 31, 32, 37, 37, 39, 40, 42, 42, 46, 48, 56, 57, 61, 61, 62, 65, 67, 68, 70, 70, 72, 72, 72, 74, 76, 83, 125, 134, 136, 141, 178, 179, 209, 214, 219], "ζ = 1/3*": [-3, 19, 19, 22, 22, 22, 30, 33, 33, 34, 34, 36, 37, 37, 45, 46, 46, 47, 52, 52, 52, 58, 58, 58, 60, 62, 62, 67, 68, 68, 72, 73, 73, 77, 77, 77, 127, 127, 135, 168, 168, 174, 211, 214, 214], "ζ = 1/2": [-9, 17, 19, 21, 25, 27, 28, 29, 31, 34, 36, 38, 39, 40, 41, 44, 46, 47, 49, 50, 53, 54, 57, 58, 61, 62, 63, 66, 67, 72, 72, 72, 74, 75, 78, 79, 124, 129, 136, 167, 167, 177, 211, 213, 214]}, "(0, 0, ζ)": {"ζ = 0": [0, 0, 0, 23, 23, 25, 27, 27, 30, 30, 31, 36, 37, 37, 37, 40, 42, 42, 46, 48, 48, 57, 61, 61, 62, 62, 65, 67, 70, 72, 72, 72, 72, 76, 76, 90, 125, 125, 141, 142, 178, 178, 214, 214, 217], "ζ = 1/4*": [4, 6, 18, 19, 21, 23, 27, 28, 29, 32, 33, 34, 36, 36, 38, 39, 43, 44, 47, 49, 50, 55, 55, 59, 59, 66, 66, 67, 70, 71, 71, 73, 74, 76, 78, 87, 124, 126, 132, 152, 170, 183, 213, 215, 217], "ζ = 1/2": [7, 7, 12, 15, 25, 27, 27, 28, 33, 33, 34, 34, 37, 37, 38, 40, 40, 41, 48, 48, 49, 54, 54, 56, 57, 67, 67, 69, 69, 69, 73, 73, 75, 78, 82, 82, 126, 126, 127, 161, 161, 185, 212, 216, 216]}}, "density_of_states": {"bin_width_cm-1": 20, "percent_of_modes": [6, 24, 23, 25, 1, 0, 7, 1, 5, 1, 7], "percent_imaginary": 0.4}, "mean_frequency_cm-1": null, "zero_point_energy_meV_per_atom": null, "vibrational_entropy_J_per_K_mol_atoms": null, "isochoric_heat_capacity_J_per_K_mol_atoms": null}, "ground_state": {"method": "r²SCAN+rVV10", "program": "our DFT code", "energy_above_hull_meV_per_atom": 0, "magnetic_order": "none"}, "notes_on_the_results": {"notes": ["There are imaginary modes at 1 of the 4 wavevectors that were calculated. The lowest calculated mode is 9i cm⁻¹ at M. It has 60% of its kinetic energy on Br, 30% on Cs and 10% on Hg. Br moves furthest. So the crystal would probably distort at 0 K, unless zero-point motion prevents it. Heat can make such a structure stable, which harmonic phonons can't show.", "The sums over the modes don't count as values, since they need every mode to be real. With every imaginary mode, which is 0.4% of all, taken as a real one of the same size, the sums over the zone give a mean frequency of 72 cm⁻¹, a zero-point energy of 13.5 meV per atom, and at 298 K an entropy of 57.8 and a heat capacity of 24.6 J/(K·mol of atoms). The lowest gap in the spectrum runs from 90 to 124 cm⁻¹."]}, "run_times": {"this_property": ["Our DFT code, r²SCAN+rVV10 single point (15 atoms, 4×4×4 k-mesh): 31 s on 4 vCPUs (AMD EPYC).", "Our DFT code, r²SCAN+rVV10 single point, 73 runs: from 15 s (15 atoms, 4×4×4 k-mesh) to 50 s (30 atoms, 32 k-points) on 16 vCPUs, summing to 35 min.", "Our DFT code, r²SCAN DFPT permittivity and Born charges with their ground state (15 atoms, 36 k-points, further k-points of its own for the field's response): 31 s on 16 vCPUs (AMD EPYC).", "phonopy, phonon spectrum and thermal properties from given force constants (15 atoms): 4 s on 4 vCPUs (AMD EPYC).", "phonopy, phonon density of states from given force constants (15 atoms): 3 s on 4 vCPUs (AMD EPYC).", "phonopy, phonon dispersion from given force constants (15 atoms): 2 s on 4 vCPUs (AMD EPYC).", "Together these used 9.5 vCPU-hours."]}}